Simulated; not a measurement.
{"formula": "C4H12AgNS5", "space_group": "Cc", "property": "large polarons", "method": {"name": "r²SCAN+rVV10, by Fröhlich's model and Feynman's solution of it, from the band masses, the Born charges and the vibrations at Γ, with the response to a field in r²SCAN", "program": "dft", "known_error": "In our tests on six simple semiconductors and halides, the electrons' coupling lay within 20% of the value that follows from measurements in five (listed by Devreese, arXiv:cond-mat/0004497) and was half of it in CuCl (whose measured phonon we took from memory), and holes, edges of d or f bands and compounds of Pb, Bi or Po weren't tested."}, "notes": ["Masses are in electron masses, at the polar phonons' energy from each band edge, and α is the Fröhlich coupling. The model leaves out short-range forces, which can trap a carrier whatever its α.", "Here k is in the reciprocal vectors of the cell that is given.", "The remaining notes are on the crystal's structure and ground state.", "r²SCAN+rVV10 puts Cu's and Ag's filled d levels too high, so such a compound's gap is typically 0.6 to 1.1 eV too narrow, and can close."], "caution": "Some of these results are doubtful; see the notes after them.", "structure": {"cell": {"a": 10.742, "b": 18.007, "c": 7.054, "beta": 124.45}, "sites": [["Ag", "4a", -0.0143, 0.0195, -0.0062], ["C", "4a", 0.0168, 0.3137, 0.0342], ["C", "4a", 0.0463, 0.3159, 0.7156], ["C", "4a", 0.0718, 0.4304, 0.9204], ["C", "4a", 0.2645, 0.3338, 0.1085], ["N", "4a", 0.0997, 0.3487, 0.9444], ["H", "4a", 0.0375, 0.2541, 0.0479], ["H", "4a", 0.06, 0.3373, 0.203], ["H", "4a", 0.0665, 0.2563, 0.738], ["H", "4a", 0.1166, 0.4531, 0.0905], ["H", "4a", 0.1107, 0.3413, 0.6565], ["H", "4a", 0.1319, 0.4542, 0.8517], ["H", "4a", 0.2807, 0.2739, 0.1137], ["H", "4a", 0.3005, 0.355, 0.2769], ["H", "4a", 0.3253, 0.3616, 0.0474], ["H", "4a", 0.3971, 0.174, 0.4148], ["H", "4a", 0.4264, 0.172, 0.0975], ["H", "4a", 0.4505, 0.0603, 0.3049], ["S", "4a", 0.1546, 0.1195, 0.9929], ["S", "4a", 0.178, 0.1482, 0.5345], ["S", "4a", 0.2043, 0.0729, 0.7775], ["S", "4a", 0.3445, 0.4311, 0.6547], ["S", "4a", 0.4501, 0.3314, 0.8072]], "relaxed_in": "r²SCAN+rVV10", "starting_structure": "a calculated one from the Materials Project"}, "values": {"electron_frohlich_coupling": null, "electron_polaron_binding_meV": null, "electron_polaron_mass_m_e": null, "hole_frohlich_coupling": null, "hole_polaron_binding_meV": null, "hole_polaron_mass_m_e": null, "mean_longitudinal_polar_phonon_meV": null}, "ground_state": {"method": "r²SCAN+rVV10", "program": "dft", "energy_above_hull_meV_per_atom": 89, "magnetic_order": "none"}, "notes_on_the_results": {"notes": ["A polar vibration is so soft that the coupling depends on small errors in the forces. The lowest polar one lies at 26 cm⁻¹, and its kinetic energy is 79% S and 12% C. Adding (2.5 meV)² to the square of each vibration's energy changes the coupling by more than our limit of 8%.", "ε∞ is 3.49 and ε₀ is 4.59, and 1/ε∞ − 1/ε₀, as a mean over directions, is 0.0686. The longitudinal polar modes that screen most lie between 6 and 35 meV. One mean stands for them only roughly. Of all this, only ε∞ counts as a value.", "Electrons, at Γ: the conductivity mass is 2.2, and α uses ⟨√m⟩² = 3.8. Summed over the polar modes, α is 4.55, and with a mean phonon of 15 meV the length √(ħ/2mω) is 8.3 Å. The polaron is bound by 70.7 meV, and its mass is 36. With the band's anisotropy, the coupling is taken to add to the polaron's mass as α = 7.17 would in a round band. By direction and band, the masses run from about 0.77 to 19 or more, so one mass stands for them only roughly. The polaron's mass is unsure, since at so strong a coupling it rises steeply with any error in α, and the carrier may trap itself. None of these numbers for the electrons counts as a value, since they rest on that soft vibration.", "Holes, at the zone-boundary point k = (0.5, 0.5, 0): the conductivity mass is 2.0, and α uses ⟨√m⟩² = 6.0. Summed over the polar modes, α is 5.77, and with a mean phonon of 14 meV the length √(ħ/2mω) is 6.6 Å. The polaron is bound by 92.6 meV, and its mass is 300. With the band's anisotropy, the coupling is taken to add to the polaron's mass as α = 10.58 would in a round band. By direction and band, the masses run from about 0.74 to 170 or more, so one mass stands for them only roughly. The polaron's binding and mass are unsure, since so strongly coupled a carrier may well trap itself and hop, which a large polaron's model doesn't describe. None of these numbers for the holes counts as a value, since they rest on that soft vibration, and since in some directions their band turns back short of the energy at which its mass is fitted, which can make the conductivity mass several times too light.", "The lowest vibration at Γ, at 26 cm⁻¹, is too near zero to tell whether the crystal would distort."]}, "run_times": {"this_property": ["r²SCAN+rVV10 finite-difference Γ-point phonons with their ground state (46 atoms, 36 k-points): 43 min on 16 vCPUs (Intel Xeon).", "r²SCAN DFPT permittivity and Born charges with their ground state (46 atoms, 36 k-points, further k-points of its own for the field's response): 1.9 min on 16 vCPUs (Intel Xeon).", "r²SCAN+rVV10 single point with band energies, 2 runs (46 atoms, 24 k-points): 77 s (bands at 105 k-points) and 1.8 min (bands at 189 k-points) on 16 vCPUs (Intel Xeon).", "Together these used 13 vCPU-hours."]}}